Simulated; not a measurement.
{"formula": "NiAuSb4", "space_group": "P2_1/c", "property": "electric field gradients and quadrupole couplings", "method": {"name": "r²SCAN", "program": "our DFT code", "known_error": "These runs use's own PAW data, which differ from the ground state's."}, "notes": ["The gradients are for atoms at rest. Vzz is the tensor's principal value of largest size. A coupling is the size of eQVzz/h, for the isotope's tabulated quadrupole moment Q (Stone, IAEA, INDC(NDS)-0833, 2021). A site's number counts its element's sites in the structure's order.", "Spin–orbit coupling is left out, which can move the gradients at and beside Au and Sb. In our tests it moved some heavy elements' by next to nothing, and Bi's in Bi₂Se₃ by over half."], "caution": "Some of these results are doubtful; see the notes after them.", "values": {"sites": {"Ni": {"Vzz_1e21_V_per_m2": -2.25, "asymmetry": 0.28, "isotope": "61Ni", "quadrupole_coupling_size_MHz": 8.82, "highest_NQR_line_MHz": 4.47}, "Au": {"Vzz_1e21_V_per_m2": 3.34, "asymmetry": 0.67, "Vzz_axis": "towards a neighbouring Sb", "isotope": "197Au", "quadrupole_coupling_size_MHz": 44.1, "highest_NQR_line_MHz": 23.6}, "Sb1": {"Vzz_1e21_V_per_m2": -9.6, "asymmetry": 0.39, "isotope": "121Sb", "quadrupole_coupling_size_MHz": 126, "highest_NQR_line_MHz": 36.7}, "Sb2": {"Vzz_1e21_V_per_m2": -9.04, "asymmetry": 0.37, "isotope": "121Sb", "quadrupole_coupling_size_MHz": 119, "highest_NQR_line_MHz": 34.7}}}, "structure": {"cell": {"a": 6.503, "b": 6.48, "c": 6.489, "beta": 90.29}, "sites": [["Ni", "2a", 0, 0, 0], ["Au", "2d", 0.5, 0, 0.5], ["Sb", "4e", 0.1104, 0.1368, 0.6373], ["Sb", "4e", 0.3563, 0.6168, 0.6165]], "relaxed_in": "r²SCAN", "starting_structure": "a calculated one from the Alexandria database"}, "ground_state": {"method": "r²SCAN", "program": "our DFT code", "energy_above_hull_meV_per_atom": 11, "magnetic_order": "none"}, "notes_on_the_results": {"notes": ["At Au, a coarser mesh of k-points changes the gradient by 8%.", "By Löwdin's projections in our DFT code, Au's d orbitals hold 9.53 electrons, and dxy + dx²−y² − (dxz + dyz)/2 − dz² is −0.01, with z along the axis of Vzz. These counts move charge from anions to cations, so they compare only between sites with like neighbours, and to about 0.03 electron. A positive imbalance makes Vzz more positive, but uneven p orbitals, which aren't counted, often outweigh it.", "The gradient at Au is less sure than the known error says. Those of linear gold(I) were 11 to 38% too small, and those of square-planar gold(III) up to 1.9 mm/s off, most of all where the measured one is near zero.", "The gradient at Ni is less sure than the known error says. In our repeats of gradients over 0.3 × 10²¹ V/m² that passed our other checks, our DFT code's and VASP's sizes differed by over a quarter at 17 of 48 sites of Ni, against 4% of the sites of most other elements.", "At Ni, Sb1 and Sb2, a coarser mesh of k-points may change the gradient by up to a quarter, or by 0.04 × 10²¹ V/m² where it is small."]}, "run_times": {"this_property": ["Our DFT code, r²SCAN single point with electric field gradients (12 atoms, 686 k-points): 31 s on 16 vCPUs (Intel Xeon).", "Our DFT code, r²SCAN single point with electric field gradients on a coarser k-mesh as a check (12 atoms, 320 k-points): 1.9 min on 4 vCPUs (Intel Xeon).", "Our DFT code, r²SCAN single point (12 atoms, 320 k-points): 25 s on 16 vCPUs (AMD EPYC).", "Together these used 22 vCPU-minutes."]}}